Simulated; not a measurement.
{"formula": "CaYIr", "space_group": "F-43m", "property": "plasma frequency and Fermi velocity", "method": {"name": "r²SCAN", "program": "The DFT code and BoltzTraP2 26.3.1", "known_error": "In our tests on 28 metals, its plasma frequencies missed the measured ones by 13% in the median and were mostly too high, most of all in the magnets Fe and FeSn, at 1.7 and 2.6 times the measured."}, "notes": ["BoltzTraP2 interpolated the bands from 10660 irreducible k-points. The sums over the Fermi surface are at 300 K, without spin–orbit coupling. The plasma frequency is Drude's, unscreened. All electrons are taken to have one mean free path λ, which isn't calculated. Correlations that make electrons heavier are left out.", "The remaining notes are on the crystal's structure and ground state.", "The ground state's two gaps alone don't show whether spin–orbit coupling has inverted the bands."], "caution": "Some of these results are doubtful; see the notes after them.", "structure": {"cell": {"a": 6.785}, "sites": [["Ca", "4a", 0, 0, 0], ["Y", "4b", 0.5, 0.5, 0.5], ["Ir", "4c", 0.25, 0.25, 0.25]], "relaxed_in": "r²SCAN", "starting_structure": "a calculated one from the Open Quantum Materials Database"}, "values": {"plasma_frequency_eV": 1.06, "rms_fermi_velocity_1e5_m_per_s": 3.78, "resistivity_times_mean_free_path_1e-16_ohm_m2": 200}, "ground_state": {"method": "r²SCAN", "program": "dft", "energy_above_hull_meV_per_atom": 83, "magnetic_order": "none"}, "notes_on_the_results": {"notes": ["On their own k-mesh, these sums have 0.078 states per eV and atom at the Fermi level.", "These figures aren't quite converged: between the two densest k-meshes that were used, the plasma frequency differs by 5%.", "In this method it has few carriers, whose number rests on a slight overlap of the bands, so these figures are only rough.", "The remaining notes are on the crystal's structure and ground state.", "The ground state's bands, in r²SCAN, touch or overlap only slightly, and that functional can close a real gap."]}, "run_times": {"this_property": ["r²SCAN single point with band energies, 10 runs (3 atoms, 8×8×8 k-mesh): from 5 s (bands at 45 k-points) to 20 s (bands at 560 k-points) on 4 vCPUs, summing to 1.9 min.", "r²SCAN single point with band energies, 7 runs (3 atoms, 8×8×8 k-mesh): from 6 s (bands at 1,932 k-points) to 21 s (bands at 2,665 k-points) on 16 vCPUs, summing to 1.8 min.", "BoltzTraP2, band interpolation and Boltzmann transport, 5 runs (3 atoms, 3 bands): from 5 s (45 irreducible k-points) to 24 s (1,440 irreducible k-points) on 4 vCPUs (Intel Xeon), summing to 46 s.", "BoltzTraP2, band interpolation and Boltzmann transport, 2 runs (3 atoms, 3 bands): 2.6 min (3,864 irreducible k-points) and 21 min (10,660 irreducible k-points) on 32 vCPUs (AMD EPYC).", "Together these used 13 vCPU-hours."]}}